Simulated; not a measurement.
{"formula": "Sc2Mg5Zn", "space_group": "Amm2", "property": "plasma frequency and Fermi velocity", "method": {"name": "r²SCAN", "program": "The DFT code and BoltzTraP2 26.3.1", "known_error": "In our tests on 28 metals, its plasma frequencies missed the measured ones by 13% in the median and were mostly too high, most of all in the magnets Fe and FeSn, at 1.7 and 2.6 times the measured."}, "notes": ["BoltzTraP2 interpolated the bands from 520 irreducible k-points. The sums over the Fermi surface are at 300 K, without spin–orbit coupling. The plasma frequency is Drude's, unscreened. All electrons are taken to have one mean free path λ, which isn't calculated. Correlations that make electrons heavier are left out."], "values": {"plasma_frequency_eV": 3.99, "rms_fermi_velocity_1e5_m_per_s": 4.29, "resistivity_times_mean_free_path_1e-16_ohm_m2": 14.6, "lowest_plasma_frequency_eV": 3.64, "highest_plasma_frequency_eV": 4.19, "resistivity_times_mean_free_path_along_best_axis_1e-16_ohm_m2": 13.9, "resistivity_times_mean_free_path_along_worst_axis_1e-16_ohm_m2": 16.1}, "structure": {"cell": {"a": 4.948, "b": 6.185, "c": 11.187}, "sites": [["Sc", "2a", 0, 0, 0], ["Sc", "2b", 0.5, 0, 0.3552], ["Mg", "2a", 0, 0, 0.514], ["Mg", "4d", 0, 0.2474, 0.7598], ["Mg", "4e", 0.5, 0.2493, 0.6026], ["Zn", "2b", 0.5, 0, 0.8543]], "relaxed_in": "r²SCAN", "starting_structure": "a calculated one from the Open Quantum Materials Database"}, "ground_state": {"method": "r²SCAN", "program": "dft", "energy_above_hull_meV_per_atom": 54, "magnetic_order": "none"}, "notes_on_the_results": {"notes": ["The plasma frequency is 4.19 eV along b, 4.11 along c and 3.64 along a, with a root mean square of 3.99. On their own k-mesh, these sums have 0.71 states per eV and atom at the Fermi level.", "The resistivity times λ is 13.9 × 10⁻¹⁶ Ω m² along b, 14.0 along c and 16.1 along a, with a harmonic mean of 14.6."]}, "run_times": {"this_property": ["r²SCAN single point with band energies (8 atoms, 280 k-points, bands at 80 k-points): 20 s on 4 vCPUs (AMD EPYC).", "r²SCAN single point with band energies, 4 runs (8 atoms, 280 k-points): from 13 s (bands at 218 k-points) to 21 s (bands at 320 k-points) on 16 vCPUs (AMD EPYC), summing to 69 s.", "BoltzTraP2, band interpolation and Boltzmann transport, 3 runs (8 atoms, 6 bands): from 4 s (80 irreducible k-points) to 5 s (520 irreducible k-points) on 4 vCPUs (Intel Xeon), summing to 14 s.", "Together these used 21 vCPU-minutes."]}}